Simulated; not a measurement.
{"formula": "Bi2SiO5", "space_group": "Cmc2_1", "property": "point defect", "of": {"defect": "Sn on Bi's site"}, "method": {"name": "HSE06 supercell at one k-point, with the atoms held where r²SCAN left them after a search in PBEsol, and corrected for its size", "program": "VASP 6.6.1, with our DFT code for the band gap and the permittivities, and pydefect 0.10.1 for the correction", "known_error": "Twenty donors' levels were 0.13 eV from measured ones on average, but the eight deeper than 0.1 eV were 0.3 off and the worst 1.2."}, "notes": ["Charges from +1 to −1 were calculated, in a supercell of 64 atoms whose images lie 9.7 Å apart. There, at one mean-value k-point, away from Γ, VASP relaxed seven defect structures with PBEsol, and then, with r²SCAN, the best at each charge that the defect held. A relaxation stops, often at its first step in the second functional, once it is predicted to gain under 4 meV more in the first or 8 meV in the second, and that gain is counted. One that runs out of steps may have up to 50 meV left. The size correction (after Kumagai and Oba) uses a static permittivity of 16 to 46 by axis.", "Only the nearest neighbours are listed, so longer bonds may be left out.", "In such a compound of Bi, HSE06's gap may be too wide as well as too narrow, and the levels' depths err with it.", "The remaining notes are on the crystal's structure and ground state.", "With spin–orbit coupling a gap in r²SCAN is usually too narrow, so it needn't be nearer the real one than the gap without."], "structure": {"cell": {"a": 15.236, "b": 5.49, "c": 5.34}, "sites": [["Bi", "8b", 0.1654, 0.2186, 0], ["Si", "4a", 0, 0.3223, 0.4382], ["O", "4a", 0, 0.4777, 0.7036], ["O", "8b", 0.0909, 0.1741, 0.4179], ["O", "8b", 0.2512, 0.4864, 0.2248]], "relaxed_in": "r²SCAN", "starting_structure": "a calculated one from the Materials Project"}, "values": {"host_band_gap_eV": 4.02, "stable_charges": [1, -1], "further_charges_may_be_stable": true, "transition_levels": [{"charges": "+1/-1", "above_valence_band_eV": 2.25, "below_conduction_band_eV": 1.77}]}, "ground_state": {"method": "r²SCAN", "program": "our DFT code", "energy_above_hull_meV_per_atom": 11, "magnetic_order": "none"}, "notes_on_the_results": {"notes": ["VASP then ran HSE06 on three of the defect's structures and on the perfect cell, with the atoms held. Those are the states that were stable in r²SCAN or might become so, and the hybrid hasn't tested any other charge. The valence-band top is the perfect cell's highest level, moved by r²SCAN's step from its k-point to the true top, and the gap of 4.0 eV is HSE06's by our DFT code. These values leave out spin–orbit coupling, which narrows the ground state's gap by 0.35 eV.", "As the Fermi level rises through the gap, the defect's charge goes from +1 to −1. (+1/−1) lies 2.25 eV above the valence-band top and 1.77 eV below the conduction-band bottom. It takes more than one electron at once, but there the charge 0 lies 0.07 eV higher, so near that a negative U isn't shown.", "Counting from the valence-band top, the study from r²SCAN's energies, in the same gap, has (+1/−1) at 2.24 eV.", "At a charge of −1, it has 6 O at 2.20 to 2.63 Å, where Bi had 6 O at 2.16 to 2.55 Å. At a charge of +1, it has 6 O at 2.04 to 2.28 Å, where Bi had 6 O at 2.16 to 2.55 Å, and lies 0.3 Å off the site.", "The remaining notes are on the crystal's structure and ground state.", "Without spin–orbit coupling, a wide gap in r²SCAN of an oxide of Bi is typically within about 10% of the measured edge of absorption."]}, "run_times": {"this_property": ["Our DFT code, HSE06 single point (16 atoms, 24 k-points): 20 s on 16 vCPUs (AMD EPYC).", "Our DFT code, r²SCAN single point with band energies (16 atoms, 100 k-points, bands at 4 k-points): 19 s on 4 vCPUs (AMD EPYC).", "Our DFT code, r²SCAN DFPT Γ-point phonons, permittivity and Born charges with their ground state (16 atoms, 36 k-points, 36-point k-mesh for the density and further k-points of its own for the field's response): 72 s on 4 vCPUs (AMD EPYC 9R05).", "Our DFT code, r²SCAN DFPT Γ-point phonons with their ground state (16 atoms, 200 k-points): 54 s on 16 vCPUs (AMD EPYC).", "pydefect, finite-size charge corrections, 8 runs: 2 to 3 s each on 4 vCPUs, summing to 17 s.", "Its runs, timed or not, include those on the perfect crystal, and the semilocal search for the defect's structures."]}}